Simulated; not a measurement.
{"material": "amorphous Y₀.₇Ge₀.₃O₁.₆₅ on GaN", "family": "amorphous insulators on GaN and silicon carbide", "design": {"channel": "GaN", "host": "Y", "guest": "Ge", "share": 0.3, "nitrogen": 0}, "what": "one cell of amorphous Y₀.₇Ge₀.₃O₁.₆₅", "formula": "Y28Ge12O66", "method": "Quenched from the melt with the learned potential PET-MAD, which also gave the vibrations, and relaxed with its cell in r²SCAN (our DFT code). The gap with vibrations is from one snapshot, so its difference from the gap at rest is noisy. A gap is at Γ. It passes over one filled level for every 20 anions, and up to as many empty ones that are spread over fewer than ten atoms. The optical permittivity is from r²SCAN in VASP.", "check_against_measurements": {"summary": "Barriers for holes were compared with 18 photoemission values from three groups, mostly of simple oxides on GaN. A change of insulator within one group's values was 0.63 eV off, against 1.03 eV for predicting no change, but among the metal oxides alone it was hardly better than predicting no change. Barriers for electrons failed the same check (1.6 eV off, no better than no change), and oxynitrides, the interface's own dipole and the other properties are unchecked.", "properties": {"barrier for holes": {"bar": "missed, with an error in a change of 0.63 eV, where 0.5 was allowed and predicting no change gives 1.03", "least_change_taken_as_resolved": "0.65 eV"}}, "failed": {"barrier for electrons": "an error in a change of 1.63 eV, against a bar of 0.50 and 1.60 for predicting no change"}}, "known_limit": "Against 12 measured cases on GaN and SiC, ten of this method's conduction edges were within about 0.8 eV, as often high as low. MgO's was about 3 eV too low, and that of an oxide of Al and Ti 1.5 eV too high. So a change in the barrier for electrons between insulators was no better than predicting none.", "caveats": ["By our own rule, a cell is partly crystallised if its cations' strongest Bragg peak is over half a perfect crystal's. Glassy ones have 0.15 to 0.4 of it, and some lie between.", "The hybrid's gaps of these glasses can miss those of real films by about 2 eV either way. Silica's is 9.9 eV against a measured 8.9 (Afanas'ev and Stesmans, 2000), and MgO's barriers on GaN are 2.3 eV for holes and 0.1 for electrons, against a measured 1.2 and 2.8 (Supardan and colleagues, 2019)."], "quench_ps": 13.8, "partly_crystallised": false, "density_g_cm3": 4.739, "optical_permittivity_zz": 3.479, "gap_ev": {"r2scan": 4.059, "hse06": 5.101, "dielectric_dependent_pbe0": 6.191, "dielectric_dependent_pbe0_with_vibrations": 5.882}, "cations": {"Ge": {"anions_around": 4.25, "median_bond_angstrom": 1.769}, "Y": {"anions_around": 6.607, "median_bond_angstrom": 2.314}}, "largest_force_left_ev_angstrom": 0.051, "structure_from_learned_potential": {"lattice_angstrom": [[11.615, 0.0, 0.0], [0.0, 11.615, 0.0], [0.0, 0.0, 11.615]], "sites_fractional": [["Y", 0.6993, 0.9272, 0.7812], ["Y", 0.4053, 0.4305, 0.6187], ["Ge", 0.8702, 0.2831, 0.5542], ["Y", 0.3548, 0.1342, 0.6549], ["O", 0.7749, 0.8544, 0.1328], ["Y", 0.1008, 0.6245, 0.8988], ["Y", 0.9226, 0.9923, 0.1204], ["Y", 0.3862, 0.4775, 0.9057], ["O", 0.495, 0.2906, 0.9061], ["O", 0.0106, 0.5913, 0.7254], ["O", 0.3255, 0.5323, 0.2686], ["Y", 0.5968, 0.5717, 0.1801], ["O", 0.195, 0.1823, 0.3317], ["Y", 0.6218, 0.622, 0.7181], ["O", 0.5465, 0.8703, 0.9397], ["O", 0.9403, 0.8487, 0.2843], ["O", 0.9524, 0.1578, 0.5199], ["O", 0.5475, 0.6768, 0.3331], ["O", 0.3387, 0.9244, 0.6673], ["Y", 0.6541, 0.3042, 0.3369], ["O", 0.8296, 0.3534, 0.4283], ["Ge", 0.1467, 0.3577, 0.0335], ["O", 0.6458, 0.4827, 0.3588], ["O", 0.7434, 0.2518, 0.6318], ["O", 0.2734, 0.8566, 0.9983], ["Y", 0.6492, 0.3315, 0.7913], ["Y", 0.3636, 0.6691, 0.4063], ["Y", 0.3598, 0.8306, 0.8307], ["O", 0.2616, 0.7582, 0.2697], ["Ge", 0.4867, 0.1399, 0.9099], ["Ge", 0.6391, 0.1369, 0.586], ["O", 0.5418, 0.8191, 0.7077], ["O", 0.3655, 0.0781, 0.8467], ["O", 0.5132, 0.5781, 0.5494], ["O", 0.1481, 0.9648, 0.822], ["O", 0.4596, 0.3076, 0.301], ["Ge", 0.2085, 0.5639, 0.1805], ["O", 0.5459, 0.9368, 0.1984], ["O", 0.0278, 0.7893, 0.9739], ["Y", 0.1493, 0.8931, 0.631], ["Ge", 0.2251, 0.0461, 0.389], ["O", 0.7878, 0.6462, 0.2708], ["O", 0.4847, 0.1114, 0.0581], ["O", 0.5064, 0.0324, 0.5651], ["Ge", 0.7885, 0.2855, 0.0812], ["Ge", 0.7971, 0.7956, 0.2719], ["O", 0.0866, 0.4235, 0.9149], ["Y", 0.1688, 0.5963, 0.6209], ["O", 0.5313, 0.2314, 0.654], ["O", 0.8806, 0.3532, 0.183], ["Y", 0.6504, 0.9963, 0.0537], ["O", 0.9707, 0.8594, 0.5732], ["O", 0.4835, 0.4746, 0.0675], ["O", 0.6665, 0.6525, 0.01], ["O", 0.2341, 0.5758, 0.0321], ["Y", 0.2812, 0.3651, 0.3629], ["Y", 0.9411, 0.5024, 0.3449], ["O", 0.2142, 0.75, 0.5173], ["O", 0.6486, 0.1416, 0.432], ["O", 0.0729, 0.2283, 0.0571], ["O", 0.8027, 0.9355, 0.9353], ["O", 0.214, 0.0688, 0.5422], ["O", 0.7495, 0.4865, 0.7418], ["Y", 0.5604, 0.9717, 0.3718], ["O", 0.1081, 0.9514, 0.3922], ["Y", 0.0931, 0.761, 0.3627], ["Ge", 0.1311, 0.8946, 0.956], ["O", 0.9336, 0.0898, 0.2754], ["O", 0.6529, 0.3182, 0.1479], ["O", 0.0766, 0.6079, 0.2403], ["O", 0.4569, 0.6655, 0.8735], ["O", 0.5203, 0.4663, 0.7667], ["Y", 0.9124, 0.4447, 0.8227], ["O", 0.7372, 0.8888, 0.3774], ["Ge", 0.5372, 0.7261, 0.9881], ["Ge", 0.6221, 0.6052, 0.443], ["O", 0.1625, 0.4056, 0.1777], ["Y", 0.4601, 0.2992, 0.1153], ["O", 0.2858, 0.3071, 0.9929], ["Y", 0.8909, 0.6948, 0.6199], ["O", 0.7892, 0.3302, 0.9363], ["O", 0.9229, 0.5869, 0.9418], ["O", 0.19, 0.2015, 0.7365], ["Y", 0.186, 0.1423, 0.9066], ["O", 0.0966, 0.0102, 0.0446], ["O", 0.2886, 0.5145, 0.4941], ["Y", 0.9071, 0.9888, 0.4367], ["O", 0.2031, 0.7397, 0.7654], ["O", 0.0759, 0.3701, 0.3986], ["O", 0.4691, 0.8263, 0.4664], ["O", 0.6184, 0.089, 0.8591], ["Y", 0.0288, 0.2443, 0.2528], ["O", 0.9678, 0.35, 0.6485], ["O", 0.4692, 0.7171, 0.1201], ["Ge", 0.4676, 0.8882, 0.5986], ["O", 0.2806, 0.4953, 0.741], ["O", 0.7889, 0.1325, 0.0877], ["Y", 0.3676, 0.8738, 0.1701], ["O", 0.3086, 0.2857, 0.5401], ["O", 0.9981, 0.6234, 0.4741], ["O", 0.7297, 0.0204, 0.6217], ["Y", 0.1187, 0.2506, 0.57], ["O", 0.353, 0.9964, 0.3281], ["O", 0.7695, 0.7472, 0.7735], ["Y", 0.831, 0.7426, 0.9613], ["O", 0.7254, 0.6546, 0.5386]]}, "structure_after_r2scan": {"lattice_angstrom": [[11.496, -0.046, 0.436], [-0.046, 11.9, 0.25], [0.436, 0.25, 11.336]], "sites_fractional": [["Y", 0.6882, 0.9077, 0.7663], ["Y", 0.4072, 0.4408, 0.6072], ["Ge", 0.8781, 0.2929, 0.5501], ["Y", 0.3532, 0.1383, 0.6525], ["O", 0.7921, 0.8552, 0.139], ["Y", 0.0909, 0.6225, 0.9134], ["Y", 0.9446, 0.9886, 0.1479], ["Y", 0.3771, 0.469, 0.9082], ["O", 0.4975, 0.2657, 0.9127], ["O", 0.0081, 0.587, 0.7346], ["O", 0.3395, 0.5543, 0.2565], ["Y", 0.5329, 0.538, 0.1971], ["O", 0.1901, 0.203, 0.3382], ["Y", 0.6196, 0.608, 0.7112], ["O", 0.538, 0.856, 0.9412], ["O", 0.9375, 0.855, 0.3063], ["O", 0.9603, 0.1722, 0.5036], ["O", 0.5617, 0.6809, 0.3226], ["O", 0.3372, 0.9188, 0.6832], ["Y", 0.683, 0.3092, 0.3139], ["O", 0.8583, 0.3587, 0.41], ["Ge", 0.1287, 0.3557, 0.0599], ["O", 0.6528, 0.4803, 0.3474], ["O", 0.7402, 0.2564, 0.6163], ["O", 0.2738, 0.8519, 0.9797], ["Y", 0.6476, 0.3239, 0.7881], ["Y", 0.3826, 0.6847, 0.4085], ["Y", 0.3573, 0.7823, 0.8241], ["O", 0.2744, 0.7768, 0.2556], ["Ge", 0.4778, 0.1203, 0.9062], ["Ge", 0.6409, 0.1385, 0.5793], ["O", 0.5357, 0.8049, 0.6923], ["O", 0.3504, 0.0892, 0.8436], ["O", 0.5232, 0.5837, 0.5355], ["O", 0.1223, 0.9789, 0.8214], ["O", 0.4682, 0.3531, 0.2805], ["Ge", 0.2589, 0.6486, 0.1678], ["O", 0.5552, 0.9244, 0.1912], ["O", 0.0232, 0.7915, 0.9832], ["Y", 0.1479, 0.8962, 0.6435], ["Ge", 0.2272, 0.0643, 0.3803], ["O", 0.7942, 0.6597, 0.3158], ["O", 0.4494, 0.0804, 0.0568], ["O", 0.5115, 0.0309, 0.5641], ["Ge", 0.7857, 0.2402, 0.0697], ["Ge", 0.7932, 0.8049, 0.2883], ["O", 0.0856, 0.4285, 0.9344], ["Y", 0.1683, 0.6036, 0.619], ["O", 0.5319, 0.2176, 0.6614], ["O", 0.8445, 0.3136, 0.1829], ["Y", 0.6665, 0.9874, 0.0389], ["O", 0.9735, 0.8571, 0.575], ["O", 0.4921, 0.4462, 0.048], ["O", 0.6552, 0.6518, 0.0476], ["O", 0.2482, 0.6001, 0.0224], ["Y", 0.2769, 0.3891, 0.356], ["Y", 0.9902, 0.5187, 0.3426], ["O", 0.2228, 0.7628, 0.5179], ["O", 0.6472, 0.1554, 0.4221], ["O", 0.0599, 0.2219, 0.0735], ["O", 0.7867, 0.9111, 0.912], ["O", 0.2182, 0.068, 0.5399], ["O", 0.7501, 0.4802, 0.7505], ["Y", 0.5571, 0.9926, 0.3574], ["O", 0.1134, 0.9701, 0.3672], ["Y", 0.1005, 0.7817, 0.3707], ["Ge", 0.131, 0.8943, 0.951], ["O", 0.9093, 0.0911, 0.2907], ["O", 0.6407, 0.2244, 0.1417], ["O", 0.1096, 0.6389, 0.2363], ["O", 0.4791, 0.6442, 0.8738], ["O", 0.5141, 0.4485, 0.7578], ["Y", 0.9081, 0.4432, 0.836], ["O", 0.7242, 0.8993, 0.3869], ["Ge", 0.5345, 0.7145, 0.9938], ["Ge", 0.6545, 0.6098, 0.4195], ["O", 0.1089, 0.4041, 0.2039], ["Y", 0.4563, 0.2735, 0.1127], ["O", 0.2763, 0.3159, 0.0192], ["Y", 0.8917, 0.6881, 0.626], ["O", 0.7859, 0.3074, 0.9299], ["O", 0.9105, 0.5823, 0.9583], ["O", 0.1894, 0.2132, 0.7411], ["Y", 0.1737, 0.1475, 0.9172], ["O", 0.1181, 0.0009, 0.055], ["O", 0.2939, 0.529, 0.487], ["Y", 0.8904, 0.9923, 0.4574], ["O", 0.1846, 0.7442, 0.7692], ["O", 0.0915, 0.3906, 0.4344], ["O", 0.4602, 0.848, 0.4536], ["O", 0.6121, 0.0662, 0.856], ["Y", 0.0021, 0.2472, 0.2908], ["O", 0.961, 0.3423, 0.6598], ["O", 0.4282, 0.7101, 0.1125], ["Ge", 0.4632, 0.8908, 0.5947], ["O", 0.2873, 0.5195, 0.7404], ["O", 0.8223, 0.0984, 0.0573], ["Y", 0.3811, 0.9091, 0.1403], ["O", 0.3161, 0.2958, 0.5335], ["O", 0.0191, 0.6316, 0.4795], ["O", 0.739, 0.0269, 0.609], ["Y", 0.1236, 0.2537, 0.5728], ["O", 0.3606, 0.0271, 0.3072], ["O", 0.7581, 0.7319, 0.7739], ["Y", 0.8216, 0.7376, 0.9724], ["O", 0.7369, 0.6402, 0.5407]]}, "run_times": ["r²SCAN and HSE06 on the channel's crystal in our DFT code (4 atoms): 11 s on 16 vCPUs (Intel Xeon).", "melt, quench and vibrations of the glass with PET-MAD, 6 runs (106 atoms): 1,936 to 2,156 s each on 4 vCPUs (AMD EPYC).", "r²SCAN relaxation of the glass in our DFT code, 6 runs (106 atoms): 194 to 884 s each on 16 vCPUs (Intel Xeon).", "levels of the glass in our DFT code, once with HSE06 and twice with dielectric-dependent PBE0, 6 runs (106 atoms): 244 to 779 s each on 16 vCPUs (AMD EPYC, Intel Xeon).", "melt and quench of the insulator on the channel with PET-MAD, 10 runs (283 atoms): 677 to 1,886 s each on 16 vCPUs (AMD EPYC, Intel Xeon).", "r²SCAN relaxation of the stack in our DFT code, 10 runs (373 atoms): 319 to 857 s each on 16 vCPUs (AMD EPYC, Intel Xeon)."]}